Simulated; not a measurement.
{"material": "amorphous Al₀.₉La₀.₁O₁.₅ on Ge₇Sn", "family": "amorphous insulators on silicon, germanium and other cubic channels", "design": {"channel": "Ge7Sn", "host": "Al", "guest": "La", "share": 0.1, "nitrogen": 0}, "what": "one cell of amorphous Al₀.₉La₀.₁O₁.₅", "formula": "Al43La5O72", "method": "Quenched from the melt with the learned potential PET-MAD, which also gave the vibrations, and relaxed with its cell in r²SCAN (our DFT code). The gap with vibrations is from one snapshot, so its difference from the gap at rest is noisy. A gap is at Γ. It passes over one filled level for every 20 anions, and up to as many empty ones that are spread over fewer than ten atoms. Our DFT code is version 0.2.0, and VASP is version 6.6.1, in our patched build r10. PET-MAD gives forces in two ways, as the gradient of its energy and by a quicker direct prediction, which needn't agree with it. This cell was quenched with the gradient, and the glasses in the method's own check against measurements with the direct forces. The optical permittivity is from r²SCAN in VASP.", "check_against_measurements": {"summary": "This method failed its check, against internal photoemission from one group on 12 channels and photoemission from seven groups on silicon. Between channels, a change in the insulator's conduction edge over the channel's valence edge was 0.68 eV off (root mean square), where 0.5 was allowed and predicting no change gives 0.70. A change of insulator was 0.69 eV off for electrons, against 0.64, and 0.87 for holes, against 0.92. Without silica, both were about twice as far off as predicting no change. Against internal photoemission, the conduction edges of insulators other than silica lay 0.5 eV too low on silicon, on average, and 0.5 eV too high on germanium. Barriers for holes were 0.7 eV too high on average, and Al₂O₃'s and HfO₂'s on silicon 0.9 to 2.3 eV too high. Nine of the alloy channels weren't compared, SiGe among them. The channel's gap, which the barrier for electrons subtracts, is unchecked, as are the density, the permittivity and the bonds.", "properties": {}}, "caveats": ["By our own rule, a cell is partly crystallised if its cations' strongest Bragg peak is over half a perfect crystal's. Glassy ones have 0.15 to 0.4 of it, and some lie between.", "The hybrid's gaps of these glasses can miss those of real films by about 2 eV either way. Silica's is 9.9 eV against a measured 8.9 (Afanas'ev and Stesmans, 2000)."], "quench_ps": 14.4, "partly_crystallised": false, "density_g_cm3": 3.482, "optical_permittivity_zz": 2.898, "gap_ev": {"r2scan": 4.402, "hse06": 5.488, "dielectric_dependent_pbe0": 7.155, "dielectric_dependent_pbe0_with_vibrations": 7.053}, "cations": {"Al": {"anions_around": 4.465, "median_bond_angstrom": 1.804}, "La": {"anions_around": 7.8, "median_bond_angstrom": 2.581}}, "largest_force_left_ev_angstrom": 0.018, "structure_from_learned_potential": {"lattice_angstrom": [[11.311, 0.0, 0.0], [0.0, 11.311, 0.0], [0.0, 0.0, 11.311]], "sites_fractional": [["O", 0.2705, 0.1111, 0.8028], ["Al", 0.9762, 0.7591, 0.2941], ["O", 0.3385, 0.1889, 0.3862], ["O", 0.6162, 0.1082, 0.0081], ["Al", 0.6893, 0.0064, 0.1024], ["O", 0.9509, 0.3812, 0.826], ["Al", 0.6149, 0.0705, 0.8535], ["La", 0.3114, 0.4637, 0.6438], ["O", 0.269, 0.3301, 0.2134], ["Al", 0.9416, 0.2817, 0.4335], ["O", 0.5908, 0.3764, 0.3278], ["O", 0.4523, 0.9911, 0.4367], ["O", 0.6904, 0.997, 0.3856], ["La", 0.9626, 0.1769, 0.1588], ["O", 0.7112, 0.9578, 0.8226], ["O", 0.1765, 0.0999, 0.5653], ["O", 0.3043, 0.8661, 0.7299], ["O", 0.0285, 0.1589, 0.7547], ["Al", 0.3157, 0.0711, 0.4848], ["Al", 0.5126, 0.7081, 0.8494], ["O", 0.5471, 0.1597, 0.2515], ["O", 0.5934, 0.9429, 0.6159], ["O", 0.6046, 0.1888, 0.4703], ["O", 0.6839, 0.7199, 0.1741], ["O", 0.1824, 0.4926, 0.4493], ["Al", 0.7529, 0.4241, 0.3812], ["Al", 0.7007, 0.7095, 0.3463], ["O", 0.925, 0.6599, 0.1868], ["Al", 0.0018, 0.3026, 0.7003], ["Al", 0.5513, 0.9444, 0.3212], ["O", 0.5425, 0.791, 0.3466], ["Al", 0.063, 0.7166, 0.9416], ["O", 0.7113, 0.5413, 0.7342], ["Al", 0.6946, 0.1497, 0.329], ["Al", 0.0833, 0.9914, 0.4996], ["O", 0.0651, 0.7553, 0.7903], ["O", 0.2241, 0.7131, 0.9823], ["Al", 0.7228, 0.5495, 0.8898], ["O", 0.2774, 0.9487, 0.9869], ["Al", 0.0557, 0.5051, 0.3575], ["O", 0.3602, 0.1824, 0.0339], ["O", 0.6763, 0.4646, 0.5175], ["O", 0.4077, 0.1234, 0.6095], ["Al", 0.5455, 0.0693, 0.5505], ["O", 0.5887, 0.7418, 0.7176], ["Al", 0.8485, 0.3279, 0.9479], ["O", 0.4673, 0.0375, 0.8371], ["Al", 0.3843, 0.3335, 0.971], ["O", 0.4912, 0.5821, 0.5694], ["Al", 0.1743, 0.1674, 0.7011], ["Al", 0.5101, 0.1881, 0.0989], ["O", 0.3997, 0.6108, 0.8177], ["O", 0.6118, 0.6449, 0.9511], ["O", 0.4488, 0.7005, 0.125], ["O", 0.8311, 0.8979, 0.5996], ["Al", 0.8197, 0.7231, 0.0878], ["Al", 0.2161, 0.2181, 0.2976], ["O", 0.1889, 0.5115, 0.8158], ["O", 0.3162, 0.8504, 0.2021], ["O", 0.5952, 0.1833, 0.7449], ["O", 0.0816, 0.0948, 0.0023], ["O", 0.1995, 0.0848, 0.202], ["Al", 0.8258, 0.9325, 0.4473], ["Al", 0.1973, 0.6479, 0.457], ["O", 0.7301, 0.5569, 0.307], ["O", 0.6831, 0.7128, 0.5052], ["O", 0.153, 0.3202, 0.6719], ["Al", 0.8285, 0.8722, 0.8977], ["La", 0.7066, 0.3387, 0.6796], ["O", 0.0661, 0.2393, 0.3477], ["Al", 0.2855, 0.5824, 0.914], ["Al", 0.5775, 0.7884, 0.0749], ["Al", 0.9455, 0.5233, 0.1058], ["O", 0.8204, 0.772, 0.7758], ["O", 0.0705, 0.8767, 0.6069], ["O", 0.9027, 0.2876, 0.586], ["O", 0.0384, 0.5652, 0.9816], ["O", 0.8126, 0.5795, 0.0157], ["O", 0.1243, 0.3384, 0.0024], ["O", 0.4355, 0.3693, 0.4953], ["Al", 0.1769, 0.7897, 0.6893], ["Al", 0.5224, 0.4868, 0.4407], ["O", 0.5163, 0.337, 0.0564], ["Al", 0.4135, 0.7167, 0.2799], ["Al", 0.9456, 0.8503, 0.7069], ["O", 0.2317, 0.6745, 0.6053], ["O", 0.9232, 0.437, 0.4012], ["O", 0.8671, 0.1746, 0.9487], ["Al", 0.7028, 0.8596, 0.6918], ["O", 0.566, 0.9322, 0.1642], ["O", 0.8362, 0.8062, 0.3516], ["O", 0.0767, 0.4846, 0.202], ["O", 0.4696, 0.8239, 0.9495], ["O", 0.4722, 0.5717, 0.3171], ["O", 0.214, 0.9638, 0.413], ["O", 0.8926, 0.3721, 0.0904], ["O", 0.0563, 0.6648, 0.3886], ["Al", 0.6444, 0.6105, 0.6123], ["Al", 0.4261, 0.1717, 0.7601], ["Al", 0.1982, 0.9316, 0.2616], ["Al", 0.1926, 0.4163, 0.1187], ["O", 0.7195, 0.3904, 0.8962], ["O", 0.9487, 0.0285, 0.4351], ["O", 0.9338, 0.7893, 0.9937], ["O", 0.7767, 0.0927, 0.1945], ["O", 0.7367, 0.872, 0.0302], ["O", 0.8029, 0.2629, 0.3575], ["O", 0.3124, 0.7249, 0.3962], ["Al", 0.9829, 0.0926, 0.8842], ["Al", 0.2312, 0.0885, 0.0439], ["O", 0.0593, 0.8746, 0.2425], ["O", 0.3962, 0.317, 0.8159], ["Al", 0.4855, 0.2633, 0.3871], ["Al", 0.3363, 0.8106, 0.0501], ["Al", 0.0803, 0.4409, 0.8962], ["Al", 0.3327, 0.9678, 0.8415], ["La", 0.5824, 0.5128, 0.1548], ["La", 0.4468, 0.7893, 0.556], ["O", 0.944, 0.9562, 0.8295], ["O", 0.3145, 0.4708, 0.0225]]}, "structure_after_r2scan": {"lattice_angstrom": [[11.024, 0.106, -0.126], [0.106, 11.6, -0.374], [-0.126, -0.374, 11.228]], "sites_fractional": [["O", 0.273, 0.0996, 0.8069], ["Al", 0.9779, 0.7567, 0.2942], ["O", 0.3372, 0.198, 0.3921], ["O", 0.621, 0.1037, 0.0178], ["Al", 0.6885, 0.9973, 0.1042], ["O", 0.9459, 0.3711, 0.8381], ["Al", 0.6326, 0.0741, 0.8586], ["La", 0.3111, 0.4771, 0.6437], ["O", 0.2623, 0.3258, 0.2112], ["Al", 0.9364, 0.293, 0.4359], ["O", 0.5814, 0.3806, 0.3236], ["O", 0.4531, 0.9991, 0.4301], ["O", 0.6895, 0.9997, 0.3909], ["La", 0.9494, 0.1846, 0.1626], ["O", 0.7165, 0.9511, 0.8258], ["O", 0.1762, 0.1198, 0.5716], ["O", 0.3207, 0.8596, 0.7381], ["O", 0.0168, 0.1468, 0.7492], ["Al", 0.3165, 0.0835, 0.4861], ["Al", 0.5125, 0.7158, 0.8423], ["O", 0.5483, 0.1656, 0.2542], ["O", 0.5964, 0.9431, 0.6099], ["O", 0.6094, 0.1929, 0.4764], ["O", 0.6864, 0.7182, 0.1721], ["O", 0.1853, 0.4966, 0.4487], ["Al", 0.7473, 0.4296, 0.373], ["Al", 0.7021, 0.7074, 0.3433], ["O", 0.9291, 0.6568, 0.1815], ["Al", 0.9816, 0.288, 0.7079], ["Al", 0.5509, 0.9377, 0.3207], ["O", 0.5417, 0.79, 0.344], ["Al", 0.066, 0.6939, 0.928], ["O", 0.6974, 0.5412, 0.7321], ["Al", 0.6969, 0.1456, 0.3323], ["Al", 0.0869, 0.9999, 0.5137], ["O", 0.0699, 0.7488, 0.7826], ["O", 0.224, 0.7124, 0.9826], ["Al", 0.7157, 0.5457, 0.8864], ["O", 0.2702, 0.9485, 0.9888], ["Al", 0.052, 0.5061, 0.357], ["O", 0.3562, 0.1708, 0.0381], ["O", 0.6763, 0.4766, 0.5101], ["O", 0.4152, 0.1255, 0.611], ["Al", 0.5552, 0.0688, 0.547], ["O", 0.5874, 0.749, 0.7138], ["Al", 0.8353, 0.3269, 0.943], ["O", 0.48, 0.0383, 0.8404], ["Al", 0.3582, 0.3204, 0.974], ["O", 0.4849, 0.592, 0.5629], ["Al", 0.1728, 0.1707, 0.7197], ["Al", 0.5079, 0.1873, 0.101], ["O", 0.4116, 0.6038, 0.8227], ["O", 0.6193, 0.6616, 0.9466], ["O", 0.4452, 0.7022, 0.1173], ["O", 0.8377, 0.903, 0.6011], ["Al", 0.8201, 0.7146, 0.0813], ["Al", 0.2134, 0.222, 0.2977], ["O", 0.1992, 0.5222, 0.817], ["O", 0.3184, 0.8575, 0.2048], ["O", 0.6077, 0.1761, 0.7479], ["O", 0.0738, 0.1133, 0.0025], ["O", 0.1918, 0.0835, 0.2071], ["Al", 0.8292, 0.9342, 0.4502], ["Al", 0.1994, 0.6498, 0.4537], ["O", 0.7237, 0.5551, 0.2983], ["O", 0.6846, 0.7146, 0.5059], ["O", 0.1382, 0.3238, 0.7177], ["Al", 0.833, 0.86, 0.8966], ["La", 0.6665, 0.3428, 0.6648], ["O", 0.0622, 0.2458, 0.3503], ["Al", 0.3004, 0.5828, 0.926], ["Al", 0.5792, 0.7827, 0.0721], ["Al", 0.9488, 0.5194, 0.0963], ["O", 0.8259, 0.7702, 0.7605], ["O", 0.084, 0.8875, 0.6173], ["O", 0.8895, 0.293, 0.5847], ["O", 0.0494, 0.546, 0.9758], ["O", 0.8139, 0.569, 0.01], ["O", 0.1819, 0.3392, 0.9788], ["O", 0.449, 0.3753, 0.5055], ["Al", 0.1864, 0.7921, 0.6949], ["Al", 0.5158, 0.4933, 0.4331], ["O", 0.5041, 0.3285, 0.0569], ["Al", 0.4068, 0.7206, 0.2735], ["Al", 0.9527, 0.8502, 0.7062], ["O", 0.2398, 0.6784, 0.6028], ["O", 0.9195, 0.4409, 0.4013], ["O", 0.8463, 0.1744, 0.9364], ["Al", 0.7067, 0.8585, 0.6848], ["O", 0.5658, 0.9278, 0.1648], ["O", 0.8358, 0.805, 0.3546], ["O", 0.0774, 0.4823, 0.2002], ["O", 0.4638, 0.8287, 0.949], ["O", 0.4587, 0.5746, 0.3105], ["O", 0.2154, 0.9727, 0.42], ["O", 0.8947, 0.3694, 0.0863], ["O", 0.0518, 0.6622, 0.3905], ["Al", 0.6455, 0.6157, 0.6083], ["Al", 0.4312, 0.1631, 0.7659], ["Al", 0.1946, 0.9355, 0.2668], ["Al", 0.2032, 0.4247, 0.1196], ["O", 0.7033, 0.3927, 0.8906], ["O", 0.9498, 0.0289, 0.4438], ["O", 0.9336, 0.7663, 0.9825], ["O", 0.7814, 0.0803, 0.202], ["O", 0.7417, 0.865, 0.0312], ["O", 0.7988, 0.2672, 0.3498], ["O", 0.302, 0.7322, 0.388], ["Al", 0.9713, 0.0913, 0.8816], ["Al", 0.2247, 0.0866, 0.049], ["O", 0.0597, 0.8671, 0.2464], ["O", 0.3923, 0.3057, 0.8189], ["Al", 0.4884, 0.2662, 0.3878], ["Al", 0.3314, 0.8157, 0.0499], ["Al", 0.1016, 0.4225, 0.8728], ["Al", 0.3478, 0.9647, 0.8535], ["La", 0.5651, 0.5082, 0.1441], ["La", 0.4465, 0.7977, 0.5515], ["O", 0.9515, 0.9473, 0.8428], ["O", 0.33, 0.486, 0.0414]]}, "run_times": ["r²SCAN and HSE06 on the channel's crystal in our DFT code (8 atoms): 55 s on 16 vCPUs (Intel Xeon).", "melt and quench of the insulator on the channel with PET-MAD, 10 runs (254 atoms): 532 to 3,785 s each on 16 vCPUs (AMD EPYC, Intel Xeon).", "r²SCAN relaxation of the stack in our DFT code, 10 runs (254 atoms): 186 to 644 s each on 16 vCPUs (AMD EPYC, Intel Xeon).", "melt, quench and vibrations of the glass with PET-MAD, on its energy's gradient, 6 runs (120 atoms): 4,517 to 4,738 s each on 4 vCPUs (AMD EPYC).", "r²SCAN relaxation of the glass in our DFT code, 6 runs (120 atoms): 116 to 325 s each on 16 vCPUs (AMD EPYC, Intel Xeon).", "levels of the glass in our DFT code, once with HSE06 and twice with dielectric-dependent PBE0, 6 runs (120 atoms): 191 to 395 s each on 16 vCPUs (AMD EPYC, Intel Xeon)."]}